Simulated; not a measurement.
{"formula": "Ba2IrF8", "space_group": "C2/m", "property": "relaxed structure and formation energy", "method": {"name": "r²SCAN", "program": "Our DFT code, and our DFT code for spin–orbit coupling, in r²SCAN's locally collinear form", "known_error": "On oxides and halides in our tests, it missed measured formation enthalpies by 0.07 eV per atom and volumes by 1% on average. Its competing phases and elements may have used any of our builds. Put on one zero, their energies agreed within 0.13 meV per atom in nine of ten, but about one magnetic run in fifty ended in another state."}, "notes": ["A learned potential took the relaxation's first steps, and DFT finished it. No distortion of lower symmetry was looked for, except any that an order of spins or orbitals brings, so the crystal may be unstable against one.", "The values with spin–orbit coupling rest on a further run, with no atom moved and the spins started along c. All the others leave it out. In our tests on six compounds, our DFT code and VASP differed by 0.01 eV per atom on average in the coupling's effect on the formation energy.", "The hull is built from a list of measured and predicted phases of these elements, in the same method. Most of those were relaxed by a learned potential and then loosely by DFT, which in a few left the potential's cell as it was.", "In our tests the cohesive energies of 22 transition metals missed by 0.4 eV per atom on average, and a compound carries its elements' errors in proportion.", "A label such as F1 counts that element's sites, in the structure's order.", "The formation energy is relative to bcc Ba, fcc Ir and F₂ molecules.", "Our list of phases has no other structure of this formula, so none was compared.", "Its gap is called direct or indirect in the zone of the magnetic cell, which is twice as large as the crystal's primitive cell and folds its bands.", "The magnetic orders were compared without spin–orbit coupling, which is strong on Ir, and can change which is lowest.", "r²SCAN can choose the wrong magnetic order, or give one to a crystal that really has none."], "caution": "Some of these results are doubtful; see the notes after them.", "structure": {"cell": {"a": 10.709, "b": 8.011, "c": 4.929, "beta": 109.76}, "sites": [["Ba", "4i", 0.3355, 0, 0.6393], ["Ir", "2a", 0, 0, 0], ["F", "4i", 0.1099, 0, 0.765], ["F", "4i", 0.411, 0, 0.1932], ["F", "8j", 0.1195, 0.1693, 0.2427]], "relaxed_in": "r²SCAN", "before_relaxation": {"source": "a calculated one from the Alexandria database", "space_group": "C2/m", "cell": {"a": 10.845, "b": 8.112, "c": 5.011, "beta": 109.82}, "sites": [["Ba", "4i", 0.3366, 0, 0.6412], ["Ir", "2a", 0, 0, 0], ["F", "4i", 0.1111, 0, 0.7695], ["F", "4i", 0.4106, 0, 0.1938], ["F", "8j", 0.1194, 0.1684, 0.2463]]}}, "values": {"formation_energy_eV_per_atom": -3.074, "energy_above_hull_meV_per_atom": 49, "cohesive_energy_eV_per_atom": 4.73, "band_gap_eV": 0.56, "gap_is_direct": false, "least_direct_gap_eV": 0.57, "density_g_per_cm3": 5.16, "volume_Å3_per_atom": 18.09, "magnetic_order": "antiferromagnetic", "kind_of_order_is_decided_in_this_method": true, "net_moment_μB_per_formula_unit": 0.0, "formation_energy_with_spin_orbit_eV_per_atom": -3.104, "band_gap_with_spin_orbit_eV": 0.87, "dimensions_of_bonding": 3, "is_polar": false, "nearest_neighbours_Å": {"Ir–F": 1.91, "Ba–F": 2.56}, "neighbours": {"Ba": "8 F at 2.56 to 2.82 Å [BaF₈ triangular dodecahedron]", "Ir": "6 F (2 at 1.91 and 4 at 1.97 Å) [IrF₆ octahedron]", "F1": "1 Ir at 1.91 Å and 1 Ba at 2.69 Å", "F2": "3 Ba (1 at 2.56, 1 at 2.57 and 1 at 2.59 Å)", "F3": "1 Ir at 1.97 Å and 2 Ba at 2.72 and 2.82 Å"}, "shortest_distances_of_other_pairs_Å": {"Ba–Ir": 3.9}, "lowest_mixture_of_other_formulas": [{"formula": "BaIrF6", "space_group": "R-3", "share_of_atoms": 0.727, "formation_energy_eV_per_atom": -2.726, "structure_is_from": "the Materials Project"}, {"formula": "BaF2", "space_group": "Fm-3m", "share_of_atoms": 0.273, "formation_energy_eV_per_atom": -4.183, "structure_is_from": "the Materials Project"}], "energy_above_that_mixture_meV_per_atom": 49}, "notes_on_the_results": {"notes": ["Through its 8 F, Ba shares edges with 4 Ba and 1 Ir, and corners with 2 Ba and 3 Ir. Through its 6 F, Ir shares edges with 2 Ba, and corners with 6 Ba.", "The relaxed crystal is itself among the listed phases, one from Alexandria.", "Without a U, the gap in r²SCAN of a compound with moments on an open d shell can be several times too narrow.", "Spin–orbit coupling takes its largest spin moment from 0.51 to 0.04 μB.", "The two runs' gaps are 0.90 eV with the coupling and 0.58 eV without it, and the gap that is given adds that change to the ground state's own. The spins' common axis was held where it started, and another may be lower in energy.", "With spin–orbit coupling, Ir's spin density can point many ways within each atom, and r²SCAN has no unique form for that. The run with it takes the locally collinear form, which follows the spin's direction at each point. The gap and Ir's spin can depend strongly on that choice, and on the code. The projected form, which is our DFT code's default and takes only the spin along one axis, tends to give narrower gaps, and the multicollinear form wider ones. None is known to be the most accurate. We haven't tested this form's energies or densities of states against another code."]}, "run_times": {"relaxation_and_ground_state": ["The learned potential PET-MAD, first guess at the structure, which DFT may not use (11 atoms): 9 s on 4 vCPUs (Intel Xeon).", "Our DFT code, r²SCAN single point, 6 runs (11 atoms): from 8 s (96 k-points, light settings) to 13 s (96 k-points, spin-polarised, light settings) on 4 vCPUs (AMD EPYC), summing to 68 s.", "Our DFT code, r²SCAN single point, 8 runs (spin-polarised): from 8 s (22 atoms, 48 k-points, light settings) to 39 s (22 atoms, 112 k-points) on 16 vCPUs, summing to 2.0 min.", "Our DFT code, r²SCAN relaxation (11 atoms, 96 k-points, spin-polarised, 5 steps): 16 s on 16 vCPUs (AMD EPYC).", "Our DFT code, r²SCAN single point with band energies, 2 runs (22 atoms, 112 k-points, spin-polarised): 30 s (bands at 31 k-points) and 74 s (bands at 186 k-points) on 16 vCPUs (AMD EPYC).", "Our DFT code, r²SCAN single point with band energies (22 atoms, 36 k-points, bands at 14 k-points, spin-polarised): 40 s on 16 vCPUs (Intel Xeon).", "Our DFT code, r²SCAN+SOC single point with band energies (22 atoms, 36 k-points, bands at 14 k-points, with a search for the band edges over many further k-points): 4.8 min on 16 vCPUs (Intel Xeon).", "Together these used 2.6 vCPU-hours."]}}